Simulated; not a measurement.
{"material": "C49-TiSi₂ on InAlAs₂(001)", "family": "semiconductors under one contact", "design": {"semiconductor": "InAlAs2", "face": "(001)", "contact": "C49-TiSi2"}, "name": "C49-TiSi₂ on InAlAs₂(001)", "semiconductor": "InAlAs2", "semiconductor_face": "(001)", "contact": "C49-TiSi2", "contact_structure": "C49", "contact_space_group": "Cmcm", "spin": "none, so any magnetic order is left out", "terminating_element": null, "segregated_element": null, "method": "Periodic cells of alternating semiconductor and contact, each with two interfaces and its own orientation of the contact, which takes the strain. The learned potential PET-MAD chose each cell's endings and arrangement. Our DFT code then relaxed all but the semiconductor's middle in r²SCAN (PAW, 480 eV). A barrier joins r²SCAN's Fermi level to the bulk's HSE06 band edges through the electrostatic potential in that middle, with spin–orbit coupling in the valence edge. It and the interface energy are means of the cell's two interfaces. The interface energy is against the bulk semiconductor and the strained contact, whose strain energy is the learned potential's, at the chemical potentials given, which are in the middle of any range that is left free, and against the pure element for any added atoms. That with no reservoir has each cell at the potentials that favour it least, of those that the two crystals allow with the difference between the two mixed elements held as given. A relaxation has settled once its forces are under 0.12 eV/Å and the next step promises under 0.03 eV, or once they are under 0.35 eV/Å and two steps have gained under 0.03 eV.", "check_against_measurements": {"summary": "The calculated electron barriers were compared with 84 published values, for cleanly laid metals and a few silicides on 16 semiconductors, and their difference between two semiconductors under one contact was 0.42 eV off (root mean square), or 0.38 eV without two partly finished cases. Diamond, SiC, GaN and ZnO were then set aside, as their barriers had been 0.6 to 1.2 eV off in separate checks of changing the contact, and on the other eleven it was 0.30 eV off, against 0.58 eV for predicting none, with barriers that were 0.16 eV too low on average, and nearly 0.4 eV on ZnS, ZnTe and CdTe. The difference between two contacts on one III–V crystal was worse than predicting none, and so was that between two nitrides or other such compounds on Si or Ge. On Ge, counting a later comparison, six of the seven contacts that were calculated under 0.35 eV measure 0.49 to 0.60. The ordered alloys, InAs, GaSb, AlSb, AlP, BP, BAs, BeTe, CdSe, the polar faces of CdS, compound contacts on any of these but Si and Ge, hole barriers, interface energies and the effect of changing the face are unchecked.", "properties": {"electron barrier": {"bar": "missed, with an error in a change of 0.42 eV, against a bar of 0.40 and 1.50 for predicting no change, once two partly finished cases are counted", "least_change_taken_as_resolved": "0.45 eV"}}, "failed": {"a barrier's change between two contacts on one III–V crystal": "an error in a change of 0.22 eV, against a bar of 0.40 and 0.17 for predicting no change", "a barrier's change between two nitrides or other such compounds on Si or Ge": "an error in a change of 0.36 eV, against a bar of 0.40 and 0.26 for predicting no change"}}, "notes": ["arsenic's chemical potential is against its layers as r²SCAN relaxed them, which lie much further apart than in grey arsenic", "every interface is clean and at 0 K; the search lets the outer 3 to 4 Å of each crystal mix, which for a reactive metal can take up most or all of the contact, as that may be only 11 Å thick", "the search is short and can miss the lowest arrangement, and the barriers have no image lowering or band bending", "the k-mesh is shifted to leave out the zone's centre, so states at a band's very edge aren't sampled; a negative barrier means that the Fermi level lies in the band, and its size is rough", "VASP supplied the band edges' small steps from the k-mesh to the true extrema, and the spin–orbit shift", "the two mixed elements' chemical potentials differ as the energies of formation of InAs and AlAs do, or as nearly as the contact allows", "InAlAs₂ is an ordered crystal, which stands for the alloy with equal parts"], "caution": "Some of these results are doubtful; see the notes after them.", "electron_barrier_eV": 0.5, "hole_barrier_eV": 0.86, "hse06_band_gap_eV": 1.36, "interface_energy_J_per_m2": 0.65, "interface_energy_with_no_reservoir_J_per_m2": 1.4, "values_are": "means over the cells", "cells_without_a_result": 0, "barrier_standard_error_eV": 0.32, "barrier_standard_error_is": "from the difference between a cell's two interfaces", "chemical_potentials_against_the_elements_eV": {"In": -0.37, "Al": -0.85, "As": -0.37, "Ti": -0.83, "Si": -0.41}, "cells": [{"contact_face": "(010)", "contact_strains_percent": [5.4, 4.3], "area_angstrom2": 69.1, "formula": "Al16As37In17Si50Ti31", "electron_barrier_eV": 0.5, "hole_barrier_eV": 0.86, "interface_energy_J_per_m2": 0.65, "rough_electron_barriers_at_the_semiconductors_upper_and_lower_faces_from_the_field_in_its_middle_eV": [0.17, 0.82], "k_mesh": [4, 4, 1], "largest_force_eV_per_angstrom": 0.075, "relaxation_settled": true, "thickest_mixed_layer_angstrom": 1.9, "contact_atoms": 81, "contact_atoms_over_3.6_angstrom_from_the_semiconductors": 50, "structure_from_the_learned_potential": {"lattice_angstrom": [[8.311, 0.0, 0.0], [0.0, 8.311, 0.0], [0.67, -0.028, 43.64]], "species": ["Si", "Si", "Si", "Si", "Si", "Si", "Si", "Si", "Si", "Si", "Ti", "Ti", "Ti", "Ti", "Ti", "As", "As", "As", "As", "As", "In", "In", "In", "In", "As", "As", "As", "As", "Al", "Al", "Al", "Al", "As", "As", "As", "As", "In", "In", "In", "In", "As", "As", "As", "As", "Al", "Al", "Al", "Al", "As", "As", "As", "As", "In", "In", "In", "In", "As", "As", "As", "As", "Al", "Al", "Al", "Al", "As", "As", "As", "As", "In", "In", "In", "In", "As", "As", "As", "As", "Al", "Al", "Al", "Al", "Ti", "As", "As", "As", "In", "As", "Ti", "Ti", "Ti", "Ti", "Ti", "Si", "Si", "Si", "Si", "Si", "Si", "Si", "Si", "Si", "Si", "Ti", "Ti", "Ti", "Ti", "Ti", "Si", "Si", "Si", "Si", "Si", "Si", "Si", "Si", "Si", "Si", "Ti", "Ti", "Ti", "Ti", "Ti", "Si", "Si", "Si", "Si", "Si", "Si", "Si", "Si", "Si", "Si", "Ti", "Ti", "Ti", "Ti", "Ti", "Si", "Si", "Si", "Si", "Si", "Si", "Si", "Si", "Si", "Si", "Ti", "Ti", "Ti", "Ti", "Ti"], "cartesian_positions_angstrom": [[2.08, 8.322, -15.171], [0.423, 3.35, -15.162], [3.735, 4.981, -15.163], [5.411, 1.669, -15.166], [7.059, 6.662, -15.162], [6.233, 4.163, -15.168], [7.892, 0.836, -15.144], [4.576, 7.491, -15.144], [2.915, 2.506, -15.13], [1.242, 5.822, -15.129], [7.087, 2.539, -13.21], [5.386, 5.781, -13.209], [3.749, 0.852, -13.195], [0.42, 7.472, -13.194], [2.085, 4.159, -13.134], [2.893, 6.699, -12.394], [1.273, 1.625, -12.392], [4.67, 3.336, -12.379], [7.805, 4.982, -12.377], [6.239, 0.008, -12.164], [6.364, 6.26, -10.288], [6.113, 2.068, -10.286], [1.986, 2.716, -10.088], [2.172, 5.613, -10.093], [4.282, 6.161, -8.613], [8.19, 2.16, -8.61], [0.078, 6.304, -8.617], [4.086, 2.021, -8.62], [0.008, 0.067, -7.27], [-0.04, 4.217, -7.242], [4.151, 8.256, -7.274], [4.202, 4.106, -7.244], [6.235, 0.0, -5.918], [6.236, 4.156, -5.866], [2.08, 0.0, -5.915], [2.082, 4.156, -5.928], [6.233, 6.233, -4.298], [6.233, 2.078, -4.298], [2.078, 6.233, -4.298], [2.078, 2.078, -4.298], [0.0, 6.233, -2.695], [0.0, 2.078, -2.695], [4.156, 6.233, -2.695], [4.156, 2.078, -2.695], [0.0, 0.0, -1.348], [0.0, 4.156, -1.348], [4.156, 8.311, -1.348], [4.156, 4.156, -1.348], [6.233, 0.0, 0.0], [6.233, 4.156, 0.0], [2.078, 0.0, 0.0], [2.078, 4.156, 0.0], [6.233, 6.233, 1.603], [6.233, 2.078, 1.603], [2.078, 6.233, 1.603], [2.078, 2.078, 1.603], [0.0, 6.233, 3.206], [0.0, 2.078, 3.206], [4.156, 6.233, 3.206], [4.156, 2.078, 3.206], [0.0, 0.0, 4.554], [0.0, 4.156, 4.554], [4.156, 8.311, 4.554], [4.156, 4.156, 4.554], [6.231, 0.025, 5.904], [6.23, 4.099, 5.884], [2.072, 0.067, 5.942], [2.087, 4.099, 5.941], [6.062, 6.202, 7.399], [2.092, 6.245, 7.427], [6.346, 2.074, 7.543], [2.082, 2.082, 7.67], [8.195, 6.281, 9.003], [4.284, 1.996, 9.114], [-0.0, 2.259, 9.319], [4.093, 6.226, 9.325], [5.117, 0.001, 10.409], [7.838, 0.05, 10.426], [4.68, 4.011, 10.502], [7.503, 4.438, 10.677], [1.769, 5.78, 10.694], [2.778, 4.078, 12.248], [1.106, 7.556, 12.294], [6.04, 5.778, 12.426], [7.754, 2.393, 12.543], [4.392, 0.812, 12.575], [0.224, 5.082, 13.219], [6.78, 8.163, 13.222], [3.61, 6.636, 13.299], [5.134, 3.373, 13.304], [2.075, 1.591, 13.336], [1.085, 3.311, 15.175], [6.075, 1.645, 15.197], [6.903, 4.139, 15.206], [0.252, 0.805, 15.218], [7.722, 6.643, 15.226], [1.908, 5.803, 15.236], [4.389, 4.974, 15.251], [2.749, 8.275, 15.27], [5.226, 7.435, 15.274], [3.576, 2.486, 15.298], [6.078, 5.784, 17.213], [1.078, 7.454, 17.212], [7.741, 2.467, 17.182], [4.422, 0.803, 17.21], [2.729, 4.15, 17.217], [0.246, 4.963, 17.776], [3.58, 6.628, 17.79], [1.916, 1.64, 17.778], [6.904, 8.288, 17.778], [5.24, 3.303, 17.775], [7.734, 6.626, 19.325], [2.746, 8.29, 19.326], [1.081, 3.3, 19.317], [6.076, 1.641, 19.318], [4.411, 4.962, 19.326], [1.913, 5.796, 19.903], [5.243, 7.459, 19.902], [3.579, 2.471, 19.898], [0.253, 0.811, 19.9], [6.904, 4.131, 19.901], [1.085, 7.462, 21.844], [4.409, 0.812, 21.843], [2.747, 4.136, 21.842], [7.734, 2.474, 21.842], [6.071, 5.799, 21.843], [0.252, 4.965, 21.891], [3.576, 6.628, 21.892], [1.914, 1.642, 21.89], [6.902, 8.291, 21.892], [5.239, 3.303, 21.89], [7.735, 6.626, 23.831], [2.748, 8.289, 23.833], [1.087, 3.3, 23.831], [6.072, 1.64, 23.831], [4.409, 4.964, 23.83], [1.916, 5.797, 24.418], [5.239, 7.457, 24.418], [3.578, 2.471, 24.418], [0.256, 0.811, 24.419], [6.903, 4.134, 24.412], [1.089, 7.459, 25.961], [4.408, 0.807, 25.961], [2.748, 4.133, 25.959], [7.736, 2.475, 25.959], [6.071, 5.791, 25.958], [3.579, 6.62, 26.534], [6.904, 8.289, 26.513], [5.24, 3.296, 26.52], [1.917, 1.648, 26.535], [0.256, 4.972, 26.52]]}, "structure_relaxed_in_r2scan": {"lattice_angstrom": [[8.311, 0.0, 0.0], [0.0, 8.311, 0.0], [0.669, -0.026, 43.638]], "species": ["Si", "Si", "Si", "Si", "Si", "Si", "Si", "Si", "Si", "Si", "Ti", "Ti", "Ti", "Ti", "Ti", "As", "As", "As", "As", "As", "In", "In", "In", "In", "As", "As", "As", "As", "Al", "Al", "Al", "Al", "As", "As", "As", "As", "In", "In", "In", "In", "As", "As", "As", "As", "Al", "Al", "Al", "Al", "As", "As", "As", "As", "In", "In", "In", "In", "As", "As", "As", "As", "Al", "Al", "Al", "Al", "As", "As", "As", "As", "In", "In", "In", "In", "As", "As", "As", "As", "Al", "Al", "Al", "Al", "Ti", "As", "As", "As", "In", "As", "Ti", "Ti", "Ti", "Ti", "Ti", "Si", "Si", "Si", "Si", "Si", "Si", "Si", "Si", "Si", "Si", "Ti", "Ti", "Ti", "Ti", "Ti", "Si", "Si", "Si", "Si", "Si", "Si", "Si", "Si", "Si", "Si", "Ti", "Ti", "Ti", "Ti", "Ti", "Si", "Si", "Si", "Si", "Si", "Si", "Si", "Si", "Si", "Si", "Ti", "Ti", "Ti", "Ti", "Ti", "Si", "Si", "Si", "Si", "Si", "Si", "Si", "Si", "Si", "Si", "Ti", "Ti", "Ti", "Ti", "Ti"], "cartesian_positions_angstrom": [[2.08, 8.318, -15.177], [0.428, 3.343, -15.158], [3.732, 4.981, -15.158], [5.414, 1.662, -15.168], [7.058, 6.662, -15.169], [6.235, 4.162, -15.181], [7.894, 0.827, -15.157], [4.577, 7.495, -15.157], [2.915, 2.494, -15.148], [1.245, 5.829, -15.148], [7.079, 2.551, -13.241], [5.395, 5.772, -13.241], [3.729, 0.832, -13.228], [0.433, 7.49, -13.228], [2.081, 4.161, -13.154], [2.865, 6.675, -12.399], [1.298, 1.647, -12.399], [4.697, 3.306, -12.378], [7.777, 5.015, -12.378], [6.237, 0.005, -12.158], [6.387, 6.286, -10.278], [6.082, 2.033, -10.276], [1.98, 2.71, -10.101], [2.179, 5.611, -10.103], [4.289, 6.158, -8.61], [8.18, 2.159, -8.61], [0.091, 6.3, -8.599], [4.067, 2.016, -8.6], [0.009, 0.066, -7.27], [-0.047, 4.212, -7.243], [4.149, 8.249, -7.271], [4.206, 4.104, -7.243], [6.234, 0.001, -5.906], [6.235, 4.156, -5.851], [2.079, 0.001, -5.9], [2.079, 4.156, -5.921], [6.233, 6.233, -4.298], [6.233, 2.078, -4.298], [2.078, 6.233, -4.298], [2.078, 2.078, -4.298], [0.0, 6.233, -2.695], [0.0, 2.078, -2.695], [4.156, 6.233, -2.695], [4.156, 2.078, -2.695], [0.0, 0.0, -1.348], [0.0, 4.156, -1.348], [4.156, 8.311, -1.348], [4.156, 4.156, -1.348], [6.233, 0.0, 0.0], [6.233, 4.156, 0.0], [2.078, 0.0, 0.0], [2.078, 4.156, 0.0], [6.233, 6.233, 1.603], [6.233, 2.078, 1.603], [2.078, 6.233, 1.603], [2.078, 2.078, 1.603], [0.0, 6.233, 3.206], [0.0, 2.078, 3.206], [4.156, 6.233, 3.206], [4.156, 2.078, 3.206], [0.0, 0.0, 4.554], [0.0, 4.156, 4.554], [4.156, 8.311, 4.554], [4.156, 4.156, 4.554], [6.231, 0.025, 5.909], [6.231, 4.11, 5.879], [2.067, 0.054, 5.938], [2.083, 4.101, 5.941], [6.062, 6.202, 7.404], [2.077, 6.24, 7.443], [6.323, 2.088, 7.544], [2.062, 2.073, 7.663], [8.175, 6.223, 9.016], [4.25, 1.986, 9.099], [-0.017, 2.239, 9.3], [4.096, 6.216, 9.293], [5.114, -0.003, 10.415], [7.847, 0.028, 10.428], [4.605, 4.007, 10.512], [7.431, 4.453, 10.743], [1.779, 5.778, 10.706], [2.773, 4.106, 12.258], [1.109, 7.539, 12.307], [6.063, 5.834, 12.408], [7.792, 2.412, 12.528], [4.41, 0.801, 12.58], [0.22, 5.104, 13.255], [6.807, 8.2, 13.298], [3.645, 6.653, 13.323], [5.156, 3.365, 13.303], [2.066, 1.573, 13.358], [1.085, 3.316, 15.19], [6.096, 1.651, 15.224], [6.909, 4.137, 15.202], [0.272, 0.815, 15.227], [7.734, 6.648, 15.254], [1.924, 5.808, 15.235], [4.403, 4.979, 15.253], [2.767, 8.279, 15.284], [5.248, 7.439, 15.293], [3.589, 2.48, 15.279], [6.086, 5.794, 17.243], [1.089, 7.455, 17.239], [7.744, 2.48, 17.209], [4.419, 0.814, 17.247], [2.749, 4.141, 17.238], [0.261, 4.967, 17.77], [3.585, 6.629, 17.781], [1.916, 1.642, 17.766], [6.911, 8.296, 17.775], [5.249, 3.308, 17.774], [7.74, 6.63, 19.335], [2.746, 8.293, 19.334], [1.087, 3.304, 19.331], [6.078, 1.645, 19.334], [4.417, 4.969, 19.338], [1.921, 5.794, 19.901], [5.246, 7.465, 19.902], [3.579, 2.474, 19.897], [0.255, 0.814, 19.901], [6.911, 4.136, 19.902], [1.087, 7.46, 21.858], [4.414, 0.813, 21.858], [2.748, 4.136, 21.858], [7.738, 2.475, 21.859], [6.073, 5.798, 21.858], [0.259, 4.967, 21.869], [3.581, 6.629, 21.87], [1.916, 1.644, 21.869], [6.904, 8.292, 21.869], [5.245, 3.305, 21.868], [7.738, 6.63, 23.825], [2.748, 8.291, 23.827], [1.087, 3.307, 23.823], [6.072, 1.643, 23.825], [4.412, 4.966, 23.821], [1.919, 5.8, 24.392], [5.242, 7.459, 24.397], [3.579, 2.471, 24.392], [0.257, 0.813, 24.397], [6.904, 4.136, 24.391], [1.089, 7.46, 25.962], [4.409, 0.81, 25.962], [2.749, 4.135, 25.951], [7.732, 2.475, 25.96], [6.076, 5.796, 25.959], [3.582, 6.62, 26.49], [6.904, 8.291, 26.478], [5.232, 3.304, 26.486], [1.917, 1.651, 26.49], [0.265, 4.965, 26.486]]}}], "notes_on_the_results": {"notes": ["in cell 1 the two interfaces together are rich in the semiconductor's anions, as the search could choose among a face's endings and add atoms; a real contact with fewer to draw on could have another barrier", "in its cell the two crystals have mixed, so the interface isn't abrupt: the barrier there is that of the mixed layer found, and not of the contact's own crystal and face, and the interface energy includes the heat of that reaction, as far as this thin cell and short search let it go", "the search could add or remove atoms at the chemical potentials given, as if from a reservoir, and the interface energy includes what that gained; had the two crystals been their only source, with pure elements left over or the alloy's proportions shifted, the same cells would give 1.40 J/m², or less if those elements reacted in turn", "along (001) this ordered alloy is a stack of pure planes, and the search tried only three of each face's four endings, so which parent compound's layer meets the contact, and a surplus of up to a plane, may come from that limit or from only a slight preference"]}, "run_times": ["structure search with the learned potential PET-MAD (151 atoms): 464 s on 16 vCPUs (Intel Xeon).", "r²SCAN relaxation in our DFT code (151 atoms): 142 s on 16 vCPUs (AMD EPYC).", "r²SCAN single point in our DFT code (151 atoms): 796 s on 16 vCPUs (AMD EPYC)."]}